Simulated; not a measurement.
{"formula": "CsHg(NO3)Cl2", "space_group": "P6_3/mmc", "property": "band gap", "method": {"name": "HSE06, without phonons or spin–orbit coupling, but for the values that name the coupling", "program": "dft"}, "notes": ["The nitrate ion also absorbs light near 4.1 eV, by an excitation within the ion, which a band gap leaves out (in water at 303 nm: Holliman et al., 2017, Sci. Rep. 7, 11105).", "The change that spin–orbit coupling makes to the gap is from HSE06 made self-consistent with it."], "values": {"band_gap_eV": 4.84, "gap_type": "direct", "valence_top_at": "Γ", "conduction_bottom_at": "Γ", "least_direct_gap_eV": 4.84, "band_gap_with_spin_orbit_eV": 4.84, "least_direct_gap_with_spin_orbit_eV": 4.84}, "measured": ["Measured: band gap 3.1 eV."], "structure": {"cell": {"a": 5.934, "c": 11.501}, "sites": [["Cs", "2a", 0, 0, 0], ["Hg", "2c", "1/3", "2/3", 0.25], ["N", "2d", "1/3", "2/3", 0.75], ["Cl", "4f", "1/3", "2/3", 0.0494], ["O", "6h", 0.7889, 0.5778, 0.25]], "relaxed_in": "r²SCAN", "starting_structure": "a calculated one from the Open Quantum Materials Database"}, "ground_state": {"method": "r²SCAN", "program": "dft", "energy_above_hull_meV_per_atom": 0, "band_gap_eV": 3.46, "band_gap_with_spin_orbit_eV": 3.46, "magnetic_order": "none"}, "notes_on_the_results": {"on_the_method": {"known_error": "In our tests on crystals other than halides to which it gave 4 to 6 eV, HSE06 missed 14 measured band gaps by 0.4 eV on average, nearly always too narrow, and 28 edges of absorption by as much, either way."}}, "run_times": {"this_property": ["HSE06 single point with band energies (16 atoms, 32 k-points, bands at 2 k-points): 40 s on 16 vCPUs (AMD EPYC).", "HSE06 single point (16 atoms, 18 k-points): 13 s on 16 vCPUs (AMD EPYC).", "HSE06+SOC single point (16 atoms, 18 k-points): 55 s on 16 vCPUs (AMD EPYC).", "Together these used 29 vCPU-minutes."]}}